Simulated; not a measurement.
{"material": "amorphous HfO₂", "defect": "Pt in place of Hf", "method": "These results are calculated by density functional theory, in the hybrid HSE06 unless a key names another functional. The film is modelled by 6 periodic cells, with no surface, which were chosen from 12 for a low energy and a wide gap. First the learned potential PET-MAD-S 1.6 quenched them from the melt at about 70 K/ps, with springs to keep hot anions from pairing. r²SCAN then aged each by keeping whichever of over 100 local disturbances lowered it, and r²SCAN+rVV10 relaxed it to zero stress. Plain r²SCAN then relaxed its atoms once more. Each site is a random Hf atom of a cell. The film only relaxes about the defect, and isn't melted or annealed with it, so an impurity that was there during growth may be bonded otherwise. Our plane-wave PAW DFT code relaxed each charge at fixed volume and spin, first in r²SCAN (500 eV) from distorted starts and from the neighbouring charges' structures, and then in HSE06 (450 eV) from the best of those, at Γ. Spin–orbit coupling and zero-point motion are left out. Charged cells have Kumagai and Oba's correction, and vertical levels that of Gake et al., both in our own code, with the film's dielectric constants from perturbation theory in r²SCAN, at Γ in one to three of its cells.", "known_error": "In our tests, mostly on vacancies, H and main-group guests in oxides and nitrides, a site's thermodynamic level in HSE06 moved by 0.05 eV in VASP at the same structures (root mean square), by 0.2 in a cell four times as large, and by 0.2 with 60% more starts, which moved a mean of six sites by 0.1. Most hardly moved, and a few by 1 eV or more. Those starts moved HSE06's vertical levels by 0.4 eV, and formation energies in both HSE06 and r²SCAN by 0.2, apart from two sites in Si₃N₄. Where we compared them, HSE06's gaps of such cells lay from about 1.5 eV under measured ones (SiO₂ and AlN) to about 1 over (Nb₂O₅), so whether a level near an edge is in a real film's gap isn't settled.", "check_against_measurements": "In HSE06, eleven vertical levels in amorphous oxides were 0.9 eV from measured absorption, photoemission and detrapping energies (root mean square), which misses our bar of 0.6, though an absorption also has the attraction that these leave out. The error in a change was 1.2 eV, against 2.1 for predicting none. HSE06's thermodynamic levels in two silicate glasses failed against redox potentials in melts: under 80% of pairs were in order, and changes were worse than predicting none. A melt compensates each charge and these cells don't, and the errors follow the defect's charge, by about 1 eV for each unit.", "definitions": "A level is the Fermi level at which two relaxed charges are equal in energy, whatever barrier lies between them. A vertical level keeps the atoms of its first charge, and has no attraction between electron and hole. Each method's edges are its own highest filled and lowest empty levels of the same cell with nothing added. They can be tail states, and they and the film's own traps can lie on the miscoordinated atoms that a fast quench leaves. U is the level at which a charge gains an electron less that at which it loses one. It is given only at sites where every carrier is on or beside the defect, and the spin on the Pt changes in both steps with no bond between anions made or broken, so its mean needn't be the difference of the mean levels. A carrier counts as spread if under about half of it lies in a sphere of 15 atoms' volume. So small a cell can't hold a shallow, hydrogen-like state. A state with no unpaired electron is spin-restricted. Each method has its own state of each charge, which is the lowest that it found, except that one with a spread carrier has to be 0.7 eV lower to count, and one with a carrier trapped elsewhere 0.5 eV. Charges that weren't tried can be lower, as the film itself can trap further carriers. A bond is any contact within 0.45 Å of the covalent radii's sum that no third atom bridges at over 80°. Formation energies have the Fermi level at the method's own valence edge, and exchange atoms with fcc Pt and hcp Hf. They leave out what the glass itself gained, where undoing the defect shows a gain. If the Pt held all the change, its formal valence would be the charge plus 4. An atom's spin or share is that in its Voronoi cell.", "charges_tried": ["+1", "0", "−1", "−2", "−3", "−4"], "site": "5 of 6", "place_angstrom": [10.43, 8.99, 8.41], "bonds_of_the_Hf_that_was_there_in_r2scan": "O at 2.04, O at 2.13, O at 2.16, O at 2.20, O at 2.22, O at 2.28, O at 2.30, O at 2.56, O at 2.76 Å", "the_host_cells_atoms_by_number_of_bonds_in_r2scan": {"Hf": {"5": 1, "6": 17, "7": 16, "8": 1, "9": 1}, "O": {"2": 2, "3": 48, "4": 22}}, "structure_before_relaxing_made_from_the_r2scan_host": {"lattice_angstrom": [[11.121, 0.202, -0.323], [0.203, 11.042, -0.149], [-0.323, -0.149, 10.817]], "positions_angstrom": {"Hf1": [4.98, 5.27, 3.17], "Hf2": [10.66, 5.91, 9.07], "Hf3": [10.78, 9.32, 4.62], "Hf4": [8.72, 0.39, 9.89], "Hf5": [2.32, 7.56, 9.04], "Hf6": [1.1, 0.61, 3.82], "Hf7": [5.89, 2.84, 9.09], "Hf8": [9.4, 3.11, 7.99], "Hf9": [2.0, 3.44, 8.98], "Hf10": [10.93, 4.09, 4.29], "Hf11": [3.6, 10.79, 1.56], "Hf12": [7.27, 9.58, 3.83], "Hf13": [7.41, 6.51, 8.43], "Hf14": [3.95, 2.83, 0.96], "Hf15": [3.06, 3.45, 5.33], "Hf16": [5.07, 8.08, 0.46], "Hf17": [4.77, 7.04, 6.09], "Hf18": [9.9, 5.91, 1.85], "Hf19": [1.32, 6.04, 6.31], "Hf20": [1.15, 1.34, 0.29], "Hf21": [9.69, 2.65, 1.61], "Hf22": [2.74, 8.35, 3.7], "Hf23": [6.66, 0.23, 1.15], "Hf24": [2.11, 5.66, 0.87], "Hf25": [8.87, 1.4, 5.24], "Hf26": [3.83, 10.67, 5.91], "Hf27": [0.79, 0.04, 7.75], "Hf28": [7.2, 9.42, 6.94], "Hf29": [5.41, 1.33, 4.02], "Hf30": [8.52, 8.48, 0.38], "Hf31": [6.93, 5.32, 0.62], "Hf32": [4.43, 10.72, 9.2], "Hf33": [6.43, 3.91, 5.71], "Hf34": [0.59, 8.79, 1.26], "Hf35": [8.18, 6.65, 5.09], "O36": [8.67, 4.35, 1.07], "O37": [10.14, 7.97, 1.64], "O38": [5.57, 1.1, 10.1], "O39": [9.6, 5.77, 3.84], "O40": [1.12, 7.64, 5.08], "O41": [0.56, 7.69, 10.29], "O42": [5.56, 6.47, 1.66], "O43": [5.19, 10.17, 0.38], "O44": [9.01, 8.42, 4.2], "O45": [1.25, 2.38, 4.8], "O46": [3.94, 3.25, 9.78], "O47": [5.96, 7.8, 7.59], "O48": [0.91, 9.47, 3.23], "O49": [6.46, 4.76, 9.46], "O50": [1.7, 5.43, 9.55], "O51": [2.92, 0.15, 7.9], "O52": [0.31, 6.98, 7.92], "O53": [10.58, -0.02, 9.11], "O54": [3.12, 10.57, 3.61], "O55": [3.07, 6.75, 7.3], "O56": [9.07, 7.45, 9.44], "O57": [3.5, 6.95, 0.02], "O58": [9.49, 2.67, 3.74], "O59": [3.82, 1.52, 5.39], "O60": [0.0, 3.83, 8.78], "O61": [4.81, 3.33, 3.99], "O62": [5.56, 10.47, 4.6], "O63": [1.73, 7.18, 2.15], "O64": [0.06, 5.55, 0.54], "O65": [4.97, 1.23, 2.02], "O66": [7.13, 9.21, 1.81], "O67": [4.55, 5.03, 5.66], "O68": [10.21, 1.58, 6.78], "O69": [8.44, 3.38, 6.28], "O70": [6.57, 8.01, 5.03], "O71": [6.51, 7.24, 10.26], "O72": [10.36, 2.31, -0.39], "O73": [5.53, 10.49, 7.42], "O74": [10.8, 5.14, 6.0], "O75": [7.87, 2.03, 8.84], "O76": [2.0, 3.34, 0.27], "O77": [7.16, 0.42, 3.14], "O78": [8.53, 7.67, 6.91], "O79": [7.39, 10.06, 10.35], "O80": [1.75, 4.89, 4.66], "O81": [3.7, 8.69, 5.56], "O82": [8.36, -1.0, 8.35], "O83": [6.99, 5.67, 6.59], "O84": [2.42, 1.56, 2.18], "O85": [3.38, 4.58, 2.01], "O86": [4.05, 6.82, 4.01], "O87": [1.18, 1.61, 9.02], "O88": [6.84, 5.29, 4.09], "O89": [5.77, 3.83, 1.31], "O90": [3.92, 8.78, 2.04], "O91": [2.39, 3.99, 7.09], "O92": [8.87, 5.04, 8.53], "O93": [8.27, 1.39, 0.86], "O94": [10.12, 9.84, -0.04], "O95": [8.08, 10.58, 5.48], "O96": [11.11, 1.24, 1.8], "O97": [1.44, 9.28, 8.47], "O98": [1.82, 10.35, 0.72], "O99": [5.49, 3.0, 7.24], "O100": [10.67, 9.74, 6.53], "O101": [1.69, 10.79, 5.66], "O102": [6.91, 2.06, 5.01], "O103": [10.45, 11.26, 4.11], "O104": [3.31, 0.96, -0.1], "O105": [8.13, 6.72, 1.45], "O106": [3.96, 8.71, 9.39], "O107": [11.02, 4.19, 2.27], "Pt108": [10.43, 8.99, 8.41]}}, "gap_in_hse06_ev": 5.72, "gap_in_r2scan_ev": 4.56, "levels": [{"charges": "+1/0", "above_valence_edge_in_hse06_ev": 0.65, "below_conduction_edge_in_hse06_ev": 5.07, "above_valence_edge_in_r2scan_ev": 0.2}, {"charges": "0/−1", "above_valence_edge_in_hse06_ev": 2.81, "below_conduction_edge_in_hse06_ev": 2.9, "above_valence_edge_in_r2scan_ev": 2.1}, {"charges": "−1/−2", "above_valence_edge_in_hse06_ev": 2.13, "below_conduction_edge_in_hse06_ev": 3.59, "above_valence_edge_in_r2scan_ev": 1.4}, {"charges": "−2/−3", "above_valence_edge_in_hse06_ev": 4.2, "below_conduction_edge_in_hse06_ev": 1.52, "above_valence_edge_in_r2scan_ev": 3.29}, {"charges": "−3/−4", "above_valence_edge_in_hse06_ev": 3.19, "below_conduction_edge_in_hse06_ev": 2.53, "above_valence_edge_in_r2scan_ev": 2.3}, {"charges": "0/−2", "above_valence_edge_in_hse06_ev": 2.47, "below_conduction_edge_in_hse06_ev": 3.24, "above_valence_edge_in_r2scan_ev": 1.75}, {"charges": "−2/−4", "above_valence_edge_in_hse06_ev": 3.69, "below_conduction_edge_in_hse06_ev": 2.02, "above_valence_edge_in_r2scan_ev": 2.79}], "vertical_levels": [{"from_charge": "+1", "to_charge": "0", "above_valence_edge_in_hse06_ev": 1.57, "below_conduction_edge_in_hse06_ev": 4.15}, {"from_charge": "0", "to_charge": "+1", "above_valence_edge_in_hse06_ev": -0.1, "below_conduction_edge_in_hse06_ev": 5.81, "notes_on_hse06": ["Here it lies within the valence band."]}, {"from_charge": "0", "to_charge": "−1", "above_valence_edge_in_hse06_ev": 4.66, "below_conduction_edge_in_hse06_ev": 1.06}, {"from_charge": "−1", "to_charge": "0", "above_valence_edge_in_hse06_ev": 0.79, "below_conduction_edge_in_hse06_ev": 4.93}, {"from_charge": "−1", "to_charge": "−2", "above_valence_edge_in_hse06_ev": 4.12, "below_conduction_edge_in_hse06_ev": 1.6}, {"from_charge": "−2", "to_charge": "−1", "above_valence_edge_in_hse06_ev": 0.54, "below_conduction_edge_in_hse06_ev": 5.17}, {"from_charge": "−2", "to_charge": "−3", "above_valence_edge_in_hse06_ev": 5.66, "below_conduction_edge_in_hse06_ev": 0.06}, {"from_charge": "−3", "to_charge": "−2", "above_valence_edge_in_hse06_ev": 2.27, "below_conduction_edge_in_hse06_ev": 3.45}, {"from_charge": "−3", "to_charge": "−4", "above_valence_edge_in_hse06_ev": 5.19, "below_conduction_edge_in_hse06_ev": 0.53}, {"from_charge": "−4", "to_charge": "−3", "above_valence_edge_in_hse06_ev": 1.61, "below_conduction_edge_in_hse06_ev": 4.11}], "u_by_charge_in_hse06_ev": {"0": 2.16, "−1": -0.68, "−2": 2.07, "−3": -1.01}, "states_in_hse06": [{"charge": "+1", "unpaired_electrons": 1, "carriers": "on or beside the defect", "lowest_of_the_charges_tried_at_fermi_levels": "below 0.65 eV", "formation_energy_in_r2scan_ev": 10.01, "correction_included_in_hse06_ev": 0.07, "bonds_of_the_added_Pt": "O at 1.88, O at 1.91, O at 2.00, O at 2.04, O at 2.04, O at 2.08 Å", "atoms_with_most_spin": [{"atom": "O82", "spin": 0.46, "from_the_added_atom_angstrom": 1.9, "bonds": "Pt at 1.88, Hf at 2.17, Hf at 2.31 Å"}, {"atom": "Pt108", "spin": 0.28}], "unpaired_electrons_tried_in_either_method": [1, 3, 5], "starts": {"HSE06": 3, "r²SCAN": 20}, "largest_force_ev_per_angstrom": 0.015, "relaxed_positions_of_atoms_that_moved_over_0.15_angstrom": {"Hf3": [10.72, 9.45, 4.47], "Hf8": [9.4, 3.09, 8.14], "Hf10": [10.83, 4.21, 4.3], "Hf17": [4.57, 6.98, 6.09], "Hf18": [9.92, 5.82, 1.69], "Hf19": [1.04, 6.36, 6.31], "Hf20": [1.18, 1.48, 0.53], "Hf21": [9.55, 2.57, 1.75], "Hf23": [6.56, 0.21, 1.0], "Hf28": [6.78, 9.41, 6.65], "Hf32": [4.04, 10.61, 9.17], "Hf35": [8.33, 6.55, 5.06], "O37": [10.21, 7.85, 1.5], "O38": [5.42, 1.0, 10.04], "O39": [9.48, 5.7, 3.62], "O40": [1.04, 7.78, 5.03], "O41": [0.82, 7.54, 10.5], "O44": [9.04, 8.41, 4.05], "O47": [5.92, 7.69, 7.46], "O51": [2.87, 0.58, 7.8], "O52": [0.22, 7.31, 8.04], "O53": [10.46, -0.57, 9.0], "O55": [2.86, 6.78, 7.25], "O56": [9.08, 7.64, 9.33], "O57": [3.64, 6.87, 0.0], "O59": [3.73, 1.51, 5.23], "O60": [0.02, 3.96, 8.49], "O62": [5.69, 10.48, 4.86], "O64": [0.12, 5.43, 0.47], "O66": [7.07, 9.14, 1.69], "O67": [4.57, 4.99, 5.85], "O68": [10.14, 1.49, 6.99], "O69": [8.48, 3.3, 6.41], "O72": [10.33, 2.13, -0.34], "O73": [5.23, 10.37, 7.46], "O74": [10.33, 5.72, 5.83], "O77": [7.01, 0.31, 3.05], "O79": [7.42, 10.03, 10.21], "O80": [1.6, 4.94, 5.01], "O82": [8.14, -0.95, 8.13], "O83": [7.23, 5.59, 6.59], "O87": [0.94, 1.57, 9.23], "O91": [2.62, 3.5, 7.22], "O92": [8.92, 5.09, 8.76], "O94": [10.01, 10.04, 0.38], "O96": [11.11, 1.35, 1.94], "O97": [2.09, 9.59, 8.66], "O99": [5.56, 2.83, 7.18], "O105": [8.19, 6.66, 1.26], "O106": [4.17, 8.53, 9.39], "Pt108": [9.8, 8.9, 7.89]}}, {"charge": "0", "unpaired_electrons": 0, "carriers": "on or beside the defect", "lowest_of_the_charges_tried_at_fermi_levels": "above 0.65 eV and below 2.47 eV", "formation_energy_in_r2scan_ev": 10.21, "bonds_of_the_added_Pt": "O at 1.93, O at 1.97, O at 2.02, O at 2.04, O at 2.09, O at 2.11 Å", "unpaired_electrons_tried_in_either_method": [0, 2, 4], "starts": {"HSE06": 1, "r²SCAN": 15}, "largest_force_ev_per_angstrom": 0.034, "relaxed_positions_of_atoms_that_moved_over_0.15_angstrom": {"Hf4": [8.75, 0.21, 9.89], "Hf8": [9.35, 3.08, 8.14], "Hf20": [1.15, 1.47, 0.51], "Hf21": [9.55, 2.56, 1.7], "Hf23": [6.55, 0.23, 1.0], "Hf28": [6.83, 9.54, 6.74], "Hf32": [4.02, 10.64, 9.17], "O38": [5.4, 1.03, 10.06], "O41": [0.83, 7.56, 10.47], "O51": [2.86, 0.65, 7.79], "O52": [0.35, 7.23, 7.97], "O53": [10.46, -0.61, 8.96], "O56": [9.07, 7.6, 9.37], "O57": [3.63, 6.89, -0.01], "O62": [5.66, 10.51, 4.83], "O66": [7.03, 9.12, 1.73], "O68": [10.15, 1.53, 6.95], "O69": [8.4, 3.33, 6.41], "O72": [10.31, 2.07, -0.36], "O73": [5.25, 10.47, 7.47], "O77": [7.01, 0.34, 3.03], "O78": [8.69, 7.53, 6.86], "O82": [8.13, -1.02, 8.15], "O87": [0.95, 1.51, 9.22], "O94": [10.02, 10.01, 0.35], "O96": [11.09, 1.32, 1.94], "O97": [2.13, 9.6, 8.63], "O106": [4.19, 8.56, 9.4], "Pt108": [9.88, 8.8, 7.87]}}, {"charge": "−1", "unpaired_electrons": 1, "carriers": "on or beside the defect", "formation_energy_in_r2scan_ev": 12.31, "correction_included_in_hse06_ev": 0.12, "bonds_of_the_added_Pt": "O at 1.94, O at 2.01, O at 2.06, O at 2.10, O at 2.16 Å", "atoms_with_most_spin": [{"atom": "Pt108", "spin": 0.64}, {"atom": "O78", "spin": 0.22, "from_the_added_atom_angstrom": 2.2, "bonds": "Hf at 2.13, Pt at 2.16, Hf at 2.24, Hf at 2.27 Å"}], "unpaired_electrons_tried_in_either_method": [1, 3], "starts": {"HSE06": 1, "r²SCAN": 17}, "largest_force_ev_per_angstrom": 0.032, "relaxed_positions_of_atoms_that_moved_over_0.15_angstrom": {"Hf4": [8.82, 0.24, 9.9], "Hf7": [5.89, 2.69, 9.03], "Hf8": [9.45, 3.05, 8.17], "Hf23": [6.6, 0.2, 0.99], "Hf32": [4.12, 10.59, 9.12], "O38": [5.45, 0.96, 9.98], "O41": [0.77, 7.57, 10.45], "O51": [2.97, 0.55, 7.74], "O52": [0.42, 7.11, 7.96], "O53": [10.74, 0.03, 9.33], "O59": [3.83, 1.54, 5.24], "O69": [8.4, 3.24, 6.46], "O73": [5.37, 10.34, 7.37], "O83": [7.18, 5.59, 6.55], "O94": [10.02, 9.95, 0.3], "O97": [2.12, 9.6, 8.67], "O100": [10.88, 9.75, 6.58], "O102": [7.0, 2.15, 4.83], "O106": [4.22, 8.53, 9.39], "Pt108": [10.03, 8.66, 7.94]}}, {"charge": "−2", "unpaired_electrons": 0, "carriers": "on or beside the defect", "lowest_of_the_charges_tried_at_fermi_levels": "above 2.47 eV and below 3.69 eV", "formation_energy_in_r2scan_ev": 13.71, "correction_included_in_hse06_ev": 0.38, "bonds_of_the_added_Pt": "O at 1.94, O at 2.00, O at 2.07, O at 2.08 Å", "other_minima": [{"uncorrected_energy_over_this_in_hse06_ev": 0.19, "unpaired_electrons": 0}], "unpaired_electrons_tried_in_either_method": [0, 2], "starts": {"HSE06": 2, "r²SCAN": 17}, "largest_force_ev_per_angstrom": 0.02, "relaxed_positions_of_atoms_that_moved_over_0.15_angstrom": {"Hf1": [4.86, 5.15, 3.23], "Hf3": [10.9, 9.4, 4.7], "Hf4": [8.75, 0.13, 9.85], "Hf7": [5.93, 2.66, 9.16], "Hf8": [9.58, 2.96, 8.3], "Hf12": [7.36, 9.78, 3.79], "Hf13": [7.23, 6.22, 8.51], "Hf14": [3.79, 2.9, 1.19], "Hf18": [9.93, 5.79, 1.75], "Hf23": [6.59, 0.19, 1.0], "Hf24": [2.06, 5.84, 0.78], "Hf25": [8.86, 1.55, 5.34], "Hf28": [6.94, 9.6, 6.83], "Hf29": [5.46, 1.49, 3.95], "Hf31": [6.87, 5.31, 0.8], "Hf32": [4.07, 10.6, 9.16], "Hf33": [6.71, 4.15, 6.04], "Hf35": [8.17, 6.68, 4.61], "O36": [8.59, 4.31, 1.2], "O37": [10.18, 7.8, 1.49], "O38": [5.46, 0.88, 9.99], "O39": [9.79, 5.81, 3.75], "O41": [0.77, 7.56, 10.46], "O42": [5.52, 6.5, 1.8], "O44": [9.12, 8.59, 4.16], "O47": [6.31, 7.86, 7.52], "O49": [6.52, 4.54, 9.7], "O51": [2.88, 0.53, 7.75], "O53": [10.68, 0.15, 9.35], "O56": [8.95, 7.42, 9.31], "O59": [4.02, 1.6, 5.44], "O60": [0.07, 3.96, 8.7], "O61": [4.22, 3.14, 3.48], "O62": [5.62, 10.6, 4.56], "O67": [4.63, 4.77, 5.35], "O69": [8.47, 3.23, 6.57], "O70": [6.73, 8.2, 5.04], "O71": [6.51, 7.05, 10.36], "O72": [10.37, 2.57, -0.34], "O73": [5.3, 10.49, 7.39], "O75": [7.92, 1.84, 8.94], "O77": [7.16, 0.54, 3.03], "O78": [8.02, 5.94, 6.37], "O79": [7.35, 9.89, 10.28], "O81": [3.83, 8.75, 5.61], "O82": [8.28, -1.09, 8.19], "O83": [5.77, 5.49, 7.36], "O85": [3.31, 4.81, 1.89], "O86": [4.04, 6.79, 4.16], "O87": [1.08, 1.73, 9.03], "O89": [5.72, 3.87, 1.55], "O92": [8.87, 4.93, 8.71], "O93": [8.24, 1.31, 0.73], "O94": [10.0, 9.9, 0.28], "O95": [8.06, 10.8, 5.47], "O97": [2.06, 9.6, 8.72], "O99": [5.74, 2.86, 7.3], "O100": [10.85, 9.75, 6.65], "O102": [6.9, 2.49, 4.79], "O105": [8.11, 6.7, 1.68], "O106": [4.23, 8.53, 9.34], "Pt108": [9.9, 8.56, 7.85]}}, {"charge": "−3", "unpaired_electrons": 1, "carriers": "on or beside the defect", "formation_energy_in_r2scan_ev": 17.0, "correction_included_in_hse06_ev": 0.86, "bonds_of_the_added_Pt": "O at 2.00, O at 2.09, O at 2.28, O at 2.47 Å", "atoms_with_most_spin": [{"atom": "Pt108", "spin": 0.65}, {"atom": "O82", "spin": 0.13, "from_the_added_atom_angstrom": 2.3, "bonds": "Hf at 1.93, Hf at 2.02, Pt at 2.28 Å"}, {"atom": "O52", "spin": 0.12, "from_the_added_atom_angstrom": 2.5, "bonds": "Hf at 2.05, Hf at 2.08, Hf at 2.22, Pt at 2.47 Å"}], "unpaired_electrons_tried_in_either_method": [1, 3], "starts": {"HSE06": 1, "r²SCAN": 15}, "largest_force_ev_per_angstrom": 0.01, "relaxed_positions_of_atoms_that_moved_over_0.15_angstrom": {"Hf1": [4.83, 5.14, 3.22], "Hf2": [10.67, 6.09, 8.97], "Hf3": [10.87, 9.39, 4.72], "Hf4": [8.76, 0.21, 9.9], "Hf7": [5.94, 2.71, 9.16], "Hf8": [9.58, 3.02, 8.26], "Hf12": [7.31, 9.73, 3.78], "Hf13": [7.24, 6.27, 8.52], "Hf14": [3.79, 2.89, 1.15], "Hf18": [9.95, 5.79, 1.73], "Hf23": [6.57, 0.2, 1.0], "Hf24": [2.05, 5.85, 0.77], "Hf25": [8.86, 1.54, 5.33], "Hf27": [0.75, 0.01, 7.9], "Hf28": [6.96, 9.69, 6.85], "Hf29": [5.47, 1.48, 3.96], "Hf31": [6.87, 5.33, 0.83], "Hf32": [4.06, 10.6, 9.14], "Hf33": [6.73, 4.18, 6.0], "Hf35": [8.13, 6.66, 4.41], "O37": [10.18, 7.79, 1.47], "O38": [5.47, 0.9, 9.98], "O39": [9.85, 5.81, 3.74], "O41": [0.74, 7.56, 10.42], "O42": [5.49, 6.5, 1.8], "O43": [5.05, 10.15, 0.34], "O44": [9.08, 8.59, 4.11], "O47": [6.37, 7.91, 7.49], "O49": [6.52, 4.6, 9.72], "O50": [1.85, 5.45, 9.52], "O51": [2.84, 0.53, 7.75], "O52": [0.62, 6.98, 7.89], "O53": [10.69, 0.11, 9.38], "O56": [8.9, 7.43, 9.43], "O59": [4.03, 1.6, 5.46], "O60": [0.07, 4.01, 8.74], "O61": [4.23, 3.14, 3.48], "O67": [4.65, 4.78, 5.34], "O69": [8.49, 3.24, 6.53], "O70": [6.65, 8.12, 4.92], "O71": [6.52, 7.07, 10.42], "O72": [10.36, 2.53, -0.34], "O73": [5.26, 10.5, 7.39], "O74": [10.98, 5.09, 5.93], "O75": [7.93, 2.0, 9.0], "O77": [7.12, 0.51, 3.02], "O78": [8.0, 5.92, 6.19], "O79": [7.38, 9.91, 10.33], "O82": [8.11, -0.68, 8.21], "O83": [5.82, 5.53, 7.33], "O85": [3.3, 4.79, 1.87], "O86": [4.01, 6.79, 4.15], "O87": [1.03, 1.73, 9.02], "O89": [5.7, 3.87, 1.5], "O94": [9.98, 9.93, 0.34], "O95": [8.07, 10.78, 5.42], "O97": [2.08, 9.58, 8.72], "O99": [5.77, 2.9, 7.3], "O100": [10.77, 9.75, 6.65], "O101": [1.59, 10.66, 5.69], "O102": [6.91, 2.46, 4.8], "O105": [8.09, 6.7, 1.83], "O106": [4.26, 8.53, 9.33], "Pt108": [9.73, 8.58, 7.89]}}, {"charge": "−4", "unpaired_electrons": 0, "carriers": "on or beside the defect", "lowest_of_the_charges_tried_at_fermi_levels": "above 3.69 eV", "formation_energy_in_r2scan_ev": 19.29, "correction_included_in_hse06_ev": 1.48, "bonds_of_the_added_Pt": "O at 1.99, O at 2.05, Hf at 2.75 Å", "unpaired_electrons_tried_in_either_method": [0, 2], "starts": {"HSE06": 1, "r²SCAN": 17}, "largest_force_ev_per_angstrom": 0.046, "relaxed_positions_of_atoms_that_moved_over_0.15_angstrom": {"Hf1": [4.81, 5.15, 3.19], "Hf2": [10.69, 6.16, 8.91], "Hf4": [8.87, 0.34, 9.97], "Hf5": [2.46, 7.6, 9.0], "Hf8": [9.5, 3.13, 8.23], "Hf10": [11.09, 4.12, 4.24], "Hf13": [7.23, 6.38, 8.5], "Hf14": [3.8, 2.87, 1.12], "Hf17": [4.95, 7.03, 6.05], "Hf18": [9.98, 5.76, 1.68], "Hf19": [1.55, 6.01, 6.27], "Hf23": [6.6, 0.2, 0.97], "Hf24": [2.06, 5.85, 0.74], "Hf25": [8.86, 1.5, 5.39], "Hf27": [0.75, 0.01, 7.91], "Hf28": [7.26, 9.87, 7.2], "Hf29": [5.49, 1.47, 3.93], "Hf31": [6.88, 5.32, 0.81], "Hf32": [4.11, 10.6, 9.11], "Hf33": [6.73, 4.2, 5.94], "Hf35": [8.09, 6.6, 4.22], "O37": [10.19, 7.77, 1.42], "O38": [5.5, 0.95, 9.98], "O39": [9.9, 5.8, 3.69], "O41": [0.74, 7.57, 10.38], "O44": [9.03, 8.56, 4.12], "O47": [6.44, 7.98, 7.38], "O49": [6.43, 4.75, 9.69], "O50": [1.9, 5.45, 9.52], "O51": [2.87, 0.53, 7.74], "O52": [0.74, 6.95, 7.86], "O53": [10.78, 0.06, 9.42], "O55": [3.28, 6.78, 7.22], "O57": [3.54, 7.1, 0.03], "O59": [4.05, 1.58, 5.43], "O60": [0.04, 4.03, 8.78], "O61": [4.26, 3.13, 3.45], "O62": [5.53, 10.59, 4.48], "O64": [0.05, 5.51, 0.37], "O67": [4.69, 4.77, 5.31], "O69": [8.5, 3.25, 6.49], "O70": [6.49, 7.91, 4.6], "O71": [6.56, 7.14, 10.42], "O73": [5.32, 10.48, 7.38], "O74": [11.04, 5.1, 5.93], "O75": [7.92, 2.46, 9.24], "O78": [7.99, 5.87, 5.99], "O79": [7.43, 9.95, 10.2], "O80": [1.87, 4.81, 4.55], "O82": [8.05, 0.22, 8.19], "O83": [5.87, 5.59, 7.27], "O85": [3.3, 4.78, 1.83], "O86": [3.94, 6.75, 4.12], "O88": [6.79, 5.06, 3.84], "O90": [3.99, 8.84, 2.16], "O94": [9.99, 9.98, 0.38], "O97": [2.12, 9.57, 8.68], "O99": [5.79, 2.95, 7.29], "O101": [1.59, 10.64, 5.71], "O102": [6.93, 2.39, 4.83], "O105": [8.11, 6.68, 1.85], "O106": [4.32, 8.53, 9.31], "O107": [11.06, 4.08, 2.17], "Pt108": [9.61, 8.62, 7.92]}}]}